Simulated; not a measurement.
{"material": "amorphous SiO₂/largely crystalline HfO₂ with an oxide layer of 50% Ba and 50% Ga", "family": "dipole layers between amorphous silica and largely crystalline hafnia", "design": {"dopant": "Ga", "codopant": "Ba", "share": 50}, "added_cations_1e14_per_cm2": {"Ba": 3.63, "Ga": 3.63}, "method": "Learned potentials made this structure. NEP89 quenched the two films, and PET-MAD relaxed them, and then, with every mass set to 25 u, melted the middle of the stack at 5000 K, held it at 3200 K for 4.5 ps, cooled it to 1400 K in 9 ps and then to 100 K, and relaxed it. r²SCAN at 500 eV (PAW, Γ point, dipole correction) then relaxed it for up to 12 steps, towards 0.12 eV/Å. Atoms tagged 0 stayed where the potentials put them, and those tagged 2 moved as one body. The undoped stacks' and crystalline oxides' values were calculated beforehand in the DFT code, with the same PAW files. A threshold shift is the vacuum step of a blank, which is the same stack with a layer of HfO₂, less this stack's.", "check_against_measurements": "This method missed its check: for six elements, differences between mean shifts were 0.32 V off, where 0.25 was allowed and predicting no change gives 0.44. That supports a large change's direction, and not its size. The other quantities are unchecked. No measured shift was compared for Ba. No measured shift was compared for Ga.", "limits": "There is no silicon channel, gate metal or fixed charge, and the layer was put at the interface by hand. The potentials have no explicit long-range electrostatics. PET-MAD's energies favour large dipoles more than r²SCAN's do, so it probably exaggerates differences between layers. The slab's free faces can set its gap. The melt's height is fixed by an assumed volume for each oxide, which the added thickness mostly repeats.", "note": "This is one small glass. Its step scatters from glass to glass by 0.6 to 1.2 V, depending on the layer, so only the mean of many is a prediction. A state's shares are as the DFT code divides it among the atoms, and another division would give other shares.", "zero_of_the_shifts": "The blank only adds HfO₂ to HfO₂, which should shift nothing, yet its vacuum step lies 0.26 ± 0.05 V from that of the stack with no layer, for an unknown cause. So the zero of these shifts is unsure by about that much, and those from the blank were mostly more negative than the measured ones.", "threshold_shift_of_all_cells_V": {"mean": -0.695, "standard_error": 0.082, "cells": 128, "mean_from_the_stack_with_no_layer": -0.43}, "r2SCAN": {"vacuum_step_hafnia_less_silica_eV": -1.396, "slab_gap_eV": 3.494, "highest_filled_state_shares": {"Si": 0.03, "O": 0.94, "Hf": 0.0, "Ba": 0.03, "Ga": 0.0}, "lowest_empty_state_shares": {"Si": 0.0, "O": 0.39, "Hf": 0.61, "Ba": 0.0, "Ga": 0.0}, "threshold_shift_V": 0.129, "largest_force_left_eV_per_angstrom": 0.115, "dopants": {"Ba": {"effective_coordination_number": 5.5, "oxygen_bond_angstrom": 2.718, "share_of_its_oxygens_on_Si": 0.61, "share_of_its_oxygens_on_Hf": 0.48}, "Ga": {"effective_coordination_number": 4.04, "oxygen_bond_angstrom": 1.865, "share_of_its_oxygens_on_Si": 0.38, "share_of_its_oxygens_on_Hf": 0.69}}, "Si_O_Si_bridges": 42, "oxygens_on_one_Si": 13, "O_O_bonds": 0}, "structure_from_the_learned_potentials": {"cell_angstrom": [10.5, 10.5, 29.0], "elements": "Si O Si O O O O O O Si O O Si O O O Si O O O Si O O O Si O O O O O Si O Si Si Si Si Si Si O O O O O Si Si O O O Si O O Si O Si Si O O Si O Si O O O O Si O O O O O Si O O O O Hf O O O O Hf O O Hf O Hf Hf O O O O O Hf O Hf O Hf O Hf Hf Hf O Hf O Hf O Hf O Hf O O Hf O O Hf O Hf O O O O O O Hf Hf Hf Hf O O O O Hf O O O O O O O O O Hf O O O O Ba Ga Ga O Ga Ga O O O Ba O O Ba O Ba O", "tags": "110101100111101110000000111110101111000111001001001010011001101110010001122221121222121211112112111212122211222112112211121112211222222211112212111111111111111111", "positions_angstrom": [[10.142, 3.923, 15.53], [10.398, 3.066, 11.663], [9.562, 9.841, 6.412], [8.861, 6.403, 12.346], [8.583, 8.67, 5.804], [1.78, 5.054, 11.412], [3.886, 1.569, 12.164], [3.155, 3.699, 7.967], [9.185, 4.072, 5.708], [2.113, 6.61, 10.754], [1.584, 10.369, 9.713], [8.891, 7.378, 14.901], [7.345, 7.705, 9.654], [2.905, 9.26, 7.7], [3.866, 9.271, 10.302], [5.891, 2.524, 10.44], [2.551, 9.206, 9.288], [1.441, 1.63, 7.403], [7.373, 2.01, 5.887], [2.531, 6.176, 7.417], [7.741, 3.559, 6.338], [5.068, 5.57, 7.697], [2.299, 7.861, 5.477], [6.284, 1.317, 8.158], [2.894, 0.84, 13.293], [1.302, 3.08, 9.68], [8.962, 7.542, 9.959], [3.603, 0.971, 14.797], [7.541, 8.571, 13.076], [8.574, 0.166, 7.429], [6.551, 9.34, 12.016], [7.752, 3.458, 7.994], [3.684, 8.784, 11.838], [7.028, 2.414, 9.164], [5.484, 1.887, 11.98], [8.893, 2.496, 11.553], [7.122, 0.737, 6.902], [2.515, 6.272, 5.8], [0.587, 4.054, 7.423], [2.858, 9.767, 12.813], [9.086, 1.076, 12.316], [3.405, 5.694, 9.789], [2.121, 0.061, 5.499], [1.067, 1.28, 5.834], [9.733, 6.55, 10.998], [4.037, 5.784, 5.323], [10.129, 0.573, 5.5], [1.977, 7.698, 9.512], [3.575, 5.255, 8.252], [0.416, 9.106, 6.924], [10.005, 5.145, 10.213], [7.108, 8.424, 6.503], [7.917, 3.585, 12.163], [5.492, 5.781, 6.137], [1.964, 9.177, 6.374], [7.044, 9.142, 10.486], [6.306, 0.455, 12.269], [1.657, 3.068, 8.139], [7.347, 8.009, 8.063], [0.666, 4.11, 10.744], [6.501, 6.528, 10.217], [6.373, 9.893, 6.344], [3.143, 7.249, 11.888], [0.622, 7.232, 11.397], [8.051, 7.055, 13.587], [0.985, 2.749, 5.125], [1.237, 5.369, 5.252], [8.384, 2.051, 10.025], [6.233, 7.219, 5.871], [6.572, 4.59, 5.81], [0.334, 4.105, 5.822], [5.176, 8.612, 12.445], [9.082, 0.365, 14.95], [2.395, 8.195, 22.055], [0.632, 3.261, 23.87], [4.144, 7.081, 22.341], [5.889, 5.674, 21.856], [1.637, 3.959, 18.888], [4.108, 6.951, 20.235], [7.648, 0.454, 23.806], [5.92, 0.812, 19.703], [4.14, 3.265, 23.868], [0.638, 0.452, 23.812], [4.137, 1.83, 22.343], [6.159, 1.861, 18.032], [0.644, 7.078, 22.348], [9.119, 5.355, 19.709], [7.636, 3.264, 23.866], [7.88, 9.159, 16.825], [0.638, 1.317, 20.075], [1.078, 10.372, 15.845], [9.555, 3.134, 14.211], [9.386, 4.414, 23.443], [9.601, 0.892, 17.905], [5.796, 5.638, 19.541], [2.382, 0.418, 21.858], [9.81, 9.883, 16.485], [3.983, 9.354, 16.747], [9.172, 0.23, 19.777], [2.386, 4.413, 23.443], [2.634, 0.442, 19.722], [5.888, 2.946, 22.048], [7.727, 8.115, 18.467], [4.136, 5.705, 23.809], [0.634, 1.828, 22.341], [4.15, 8.513, 23.87], [7.471, 3.846, 14.137], [2.037, 9.138, 19.09], [5.889, 4.415, 23.437], [7.643, 8.514, 23.868], [5.894, 8.198, 22.046], [3.926, 8.24, 18.399], [8.916, 6.405, 17.968], [9.387, 5.674, 21.862], [2.521, 5.516, 19.745], [6.728, 2.808, 15.678], [9.397, 9.666, 23.439], [9.397, 8.196, 22.054], [5.808, 7.395, 18.311], [6.971, 5.825, 13.902], [7.312, 9.77, 19.549], [0.648, 8.51, 23.875], [5.766, 2.96, 13.165], [7.395, 3.466, 17.588], [0.536, 2.477, 18.227], [7.639, 1.83, 22.337], [5.896, 9.663, 23.438], [7.685, 6.838, 20.21], [7.746, 1.631, 20.266], [5.891, 0.421, 21.856], [7.635, 5.706, 23.815], [7.644, 7.081, 22.342], [4.14, 0.454, 23.811], [2.385, 2.942, 22.058], [9.392, 0.42, 21.851], [2.38, 5.67, 21.86], [0.533, 6.555, 20.046], [2.438, 1.296, 17.868], [2.483, 6.762, 18.163], [6.02, 4.816, 17.588], [0.638, 5.703, 23.82], [2.395, 9.663, 23.443], [7.366, 4.35, 19.68], [9.386, 2.948, 22.049], [9.424, 3.659, 18.546], [1.396, 1.389, 13.336], [9.88, 10.061, 10.273], [0.768, 7.858, 18.638], [10.162, 1.324, 13.837], [0.443, 5.314, 15.504], [2.764, 0.116, 16.265], [9.797, 6.54, 16.232], [4.192, 4.482, 19.456], [4.442, 9.879, 19.464], [0.569, 2.841, 16.279], [6.347, 0.208, 15.394], [8.637, 4.408, 16.059], [4.135, 1.73, 20.26], [3.905, 3.446, 17.034], [9.68, 8.903, 19.091], [5.119, 5.34, 11.743], [0.237, 7.999, 16.863]]}, "structure_after_r2SCAN": {"cell_angstrom": [10.5, 10.5, 29.0], "elements": "Si O Si O O O O O O Si O O Si O O O Si O O O Si O O O Si O O O O O Si O Si Si Si Si Si Si O O O O O Si Si O O O Si O O Si O Si Si O O Si O Si O O O O Si O O O O O Si O O O O Hf O O O O Hf O O Hf O Hf Hf O O O O O Hf O Hf O Hf O Hf Hf Hf O Hf O Hf O Hf O Hf O O Hf O O Hf O Hf O O O O O O Hf Hf Hf Hf O O O O Hf O O O O O O O O O Hf O O O O Ba Ga Ga O Ga Ga O O O Ba O O Ba O Ba O", "tags": "110101100111101110000000111110101111000111001001001010011001101110010001122221121222121211112112111212122211222112112211121112211222222211112212111111111111111111", "positions_angstrom": [[10.326, 3.741, 15.354], [10.448, 3.047, 11.661], [9.562, 9.841, 6.412], [8.864, 6.241, 12.246], [8.583, 8.67, 5.804], [1.835, 5.028, 11.43], [4.054, 1.469, 12.084], [3.155, 3.699, 7.967], [9.185, 4.072, 5.708], [2.141, 6.598, 10.756], [1.695, 10.395, 9.763], [9.053, 7.238, 14.766], [7.346, 7.658, 9.644], [2.905, 9.26, 7.7], [3.962, 9.215, 10.267], [5.999, 2.515, 10.432], [2.616, 9.211, 9.301], [1.441, 1.63, 7.403], [7.373, 2.01, 5.887], [2.531, 6.176, 7.417], [7.741, 3.559, 6.338], [5.068, 5.57, 7.697], [2.299, 7.861, 5.477], [6.284, 1.317, 8.158], [3.057, 0.798, 13.227], [1.36, 3.04, 9.686], [8.963, 7.425, 9.898], [3.813, 0.881, 14.71], [7.608, 8.453, 13.037], [8.574, 0.166, 7.429], [6.655, 9.305, 12.001], [7.752, 3.458, 7.994], [3.764, 8.757, 11.808], [7.091, 2.384, 9.148], [5.635, 1.867, 11.97], [9.041, 2.284, 11.462], [7.122, 0.737, 6.902], [2.515, 6.272, 5.8], [0.587, 4.054, 7.423], [2.92, 9.728, 12.775], [9.379, 0.842, 12.111], [3.404, 5.697, 9.785], [2.121, 0.061, 5.499], [1.067, 1.28, 5.834], [9.765, 6.463, 10.931], [4.037, 5.784, 5.323], [10.129, 0.573, 5.5], [1.993, 7.723, 9.538], [3.575, 5.255, 8.252], [0.416, 9.106, 6.924], [10.1, 5.082, 10.138], [7.108, 8.424, 6.503], [7.962, 3.217, 12.154], [5.492, 5.781, 6.137], [1.964, 9.177, 6.374], [7.121, 9.108, 10.466], [6.493, 0.44, 12.277], [1.657, 3.068, 8.139], [7.347, 8.009, 8.063], [0.738, 4.072, 10.749], [6.463, 6.518, 10.22], [6.373, 9.893, 6.344], [3.187, 7.237, 11.882], [0.628, 7.166, 11.373], [8.121, 6.924, 13.515], [0.985, 2.749, 5.125], [1.237, 5.369, 5.252], [8.478, 1.938, 9.929], [6.233, 7.219, 5.871], [6.572, 4.59, 5.81], [0.334, 4.105, 5.822], [5.253, 8.633, 12.433], [9.29, 0.129, 14.763], [2.652, 7.973, 21.868], [0.889, 3.04, 23.684], [4.401, 6.86, 22.155], [6.147, 5.453, 21.669], [1.836, 3.756, 18.792], [4.363, 6.748, 20.045], [7.905, 0.233, 23.62], [6.167, 0.577, 19.531], [4.397, 3.044, 23.682], [0.896, 0.231, 23.626], [4.395, 1.609, 22.157], [6.387, 1.641, 17.874], [0.901, 6.857, 22.162], [9.397, 5.16, 19.525], [7.893, 3.043, 23.679], [8.109, 8.982, 16.683], [0.891, 1.1, 19.892], [1.297, 10.221, 15.68], [9.659, 2.892, 14.126], [9.643, 4.192, 23.257], [9.823, 0.723, 17.72], [6.045, 5.428, 19.347], [2.639, 0.196, 21.672], [10.038, 9.692, 16.309], [4.209, 9.157, 16.556], [9.424, 0.038, 19.594], [2.643, 4.192, 23.257], [2.885, 0.222, 19.544], [6.145, 2.724, 21.862], [7.978, 7.909, 18.298], [4.394, 5.484, 23.623], [0.891, 1.606, 22.155], [4.407, 8.292, 23.683], [7.6, 3.7, 14.071], [2.297, 8.922, 18.9], [6.146, 4.194, 23.251], [7.901, 8.292, 23.681], [6.152, 7.976, 21.86], [4.178, 8.021, 18.192], [9.207, 6.22, 17.795], [9.644, 5.452, 21.676], [2.777, 5.313, 19.554], [6.928, 2.596, 15.568], [9.654, 9.445, 23.252], [9.654, 7.974, 21.868], [6.065, 7.19, 18.121], [7.056, 5.703, 13.87], [7.572, 9.554, 19.387], [0.906, 8.289, 23.689], [5.786, 2.972, 13.158], [7.658, 3.239, 17.484], [0.788, 2.28, 18.046], [7.896, 1.608, 22.151], [6.154, 9.442, 23.252], [7.951, 6.63, 20.028], [7.993, 1.429, 20.077], [6.148, 0.2, 21.669], [7.892, 5.485, 23.629], [7.901, 6.859, 22.156], [4.398, 0.233, 23.625], [2.642, 2.72, 21.872], [9.65, 0.199, 21.665], [2.637, 5.448, 21.673], [0.791, 6.376, 19.868], [2.682, 1.106, 17.701], [2.739, 6.542, 17.952], [6.286, 4.601, 17.43], [0.895, 5.481, 23.634], [2.652, 9.442, 23.257], [7.626, 4.158, 19.507], [9.643, 2.727, 21.863], [9.675, 3.448, 18.396], [1.602, 1.445, 13.3], [9.947, 9.914, 9.989], [1.013, 7.66, 18.437], [10.366, 1.139, 13.693], [0.59, 5.143, 15.195], [2.983, -0.071, 16.115], [10.024, 6.37, 16.026], [4.438, 4.277, 19.261], [4.689, 9.66, 19.254], [0.804, 2.722, 16.126], [6.551, -0.007, 15.285], [8.842, 4.237, 15.949], [4.387, 1.5, 20.082], [4.222, 3.204, 16.796], [9.946, 8.724, 18.892], [5.107, 5.285, 11.771], [0.49, 7.811, 16.658]]}, "run_times": ["melt and quench of 2 cells with the learned potential PET-MAD, 64 runs (162 atoms): 2,363 to 5,085 s each on 4 vCPUs (AMD EPYC, Intel Xeon).", "r²SCAN relaxation, 128 runs (162 atoms): 105 to 721 s each on 16 vCPUs (AMD EPYC, Intel Xeon).", "HSE06 single point, 4 runs (162 atoms): 420 to 1,134 s each on 16 vCPUs (AMD EPYC, Intel Xeon)."]}